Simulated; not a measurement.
{"formula": "C12H12Br4N2O4", "space_group": "C2/c", "property": "spin–orbit splittings at the band edges", "method": {"name": "r²SCAN with spin–orbit coupling", "program": "dft", "known_error": "In our tests on 11 semiconductors with no atom heavier than tellurium, r²SCAN's split-off energies were typically 5% under the measured ones (in Carrier and Wei, arXiv:cond-mat/0403409), while its gaps are usually too narrow, and its spin splittings have had only one test against measurement (Sakano et al., arXiv:1205.3005)."}, "notes": ["The bands, and so the gap, were made self-consistent with spin–orbit coupling, with no atom moved.", "The crystal has an inversion, which with time reversal keeps every level twofold, so no band's spins are split.", "Coordinates of k are in the reciprocal axes of the conventional cell.", "The remaining notes are on the crystal's structure and ground state.", "In a crystal of molecules, the gap in r²SCAN+rVV10 was typically 35 to 45% narrower than by G₀W₀ in our tests."], "values": {"r²SCAN_gap_without_the_coupling_eV": 3.62, "r²SCAN_gap_with_the_coupling_eV": 3.62, "valence_top_at": "Γ", "conduction_bottom_at": "near k = (0.04, 0.54, −0.04)", "valence_spin_splitting_meV": 0, "valence_spin_splitting_coefficient_α_eV_Å": 0, "conduction_spin_splitting_meV": 0, "conduction_spin_splitting_coefficient_α_eV_Å": 0}, "structure": {"cell": {"a": 21.634, "b": 6.213, "c": 12.705, "beta": 116.03}, "sites": [["C", "8f", 0.0322, 0.0235, 0.2446], ["C", "8f", 0.046, 0.0985, 0.6713], ["C", "8f", 0.1124, 0.1137, 0.6617], ["C", "8f", 0.179, 0.444, 0.6813], ["C", "8f", 0.1902, 0.2848, 0.855], ["C", "8f", 0.241, 0.4724, 0.881], ["H", "8f", 0.1023, 0.1373, 0.5704], ["H", "8f", 0.1416, 0.0357, 0.194], ["H", "8f", 0.1555, 0.3053, 0.8959], ["H", "8f", 0.2172, 0.1309, 0.8819], ["H", "8f", 0.2056, 0.0815, 0.0777], ["H", "8f", 0.2334, 0.4011, 0.4336], ["O", "8f", 0.1636, 0.4795, 0.5785], ["O", "8f", 0.2274, 0.4373, 0.268], ["N", "8f", 0.1533, 0.2936, 0.7282], ["Br", "8f", 0.024, 0.2879, 0.9278], ["Br", "8f", 0.0978, 0.2217, 0.3489]], "relaxed_in": "r²SCAN+rVV10", "starting_structure": "a measured one from the Crystallography Open Database"}, "ground_state": {"method": "r²SCAN+rVV10", "program": "dft", "energy_above_hull_meV_per_atom": 307, "magnetic_order": "none"}, "notes_on_the_results": {"notes": ["Without the coupling, neither edge is a threefold level that lies clear of the other bands, so no split-off energy is given.", "The remaining notes are on the crystal's structure and ground state.", "Its volume ends 6% smaller than in the measured structure from which it began. The calculation leaves out thermal and zero-point expansion."]}, "run_times": {"this_property": ["r²SCAN single point, 2 runs (68 atoms): 16 s (16 k-points) and 19 s (60 k-points) on 16 vCPUs.", "r²SCAN single point with band energies, 3 runs (68 atoms, 16 k-points): from 9 s (bands at 15 k-points) to 36 s (bands at 38 k-points) on 16 vCPUs, summing to 67 s.", "r²SCAN+SOC single point with band energies (68 atoms, 16 k-points, with a search for the band edges over many further k-points): 24 s on 16 vCPUs (AMD EPYC).", "Together these used 34 vCPU-minutes."]}}